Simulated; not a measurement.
{"series": "The ions of Ta(NtBu)(OH)ₙ, in the gas", "what_changes": "the number of OH ligands, n", "about": "These values are gathered from the members' own records, and the series may have further members that aren't given here. A pair of members is compared in the methods that have both. The methods disagree on it if two put it in opposite orders, each by more than any stated margin, and it's otherwise too close to tell if one is within that margin. Signs are counted likewise. A percentage is null where the mean size is within the margin. Agreement between methods doesn't show that they're right.", "quantities": [{"quantity": "the vertical ionisation energy, in eV", "methods_and_checks": ["Single points in PySCF, in a triple-zeta basis with diffuse functions (quadruple zeta for CCSD(T)), on ωB97X-D3(BJ) structures, with a shared spin–orbit shift and, unless the value is vertical, zero-point energy. A member may never have been made. The check that follows covers only the members that are marked as within it. On 24 measured vertical ionisation energies of transition metals' compounds (d⁰ and d¹⁰ halides and oxides, metallocenes and two carbonyls), ωB97M-V is off by a mean of 0.22 eV (2.3%), which passes the limit of 5% that was set beforehand, as do its trends."], "members": [{"member": "Ta(NtBu)", "note": "In ωB97M-V, Ta(NtBu)⁺ at the neutral's structure is a mixture of spins (⟨S²⟩ is 0.65, against 0.00 for a pure singlet), and no energy is corrected for that.", "ωB97M-V": 6.89, "PBE0-D3(BJ)": 6.73, "r²SCAN-D4": 6.6, "B2GP-PLYP-D3(BJ)": 6.73, "CCSD(T)": 6.92}, {"member": "Ta(NtBu)(OH)", "note": "In ωB97M-V, Ta(NtBu)(OH) is a mixture of spins (⟨S²⟩ is 0.19, against 0.00 for a pure singlet), and no energy is corrected for that.", "ωB97M-V": 6.83, "PBE0-D3(BJ)": 6.62, "r²SCAN-D4": 6.56, "B2GP-PLYP-D3(BJ)": 6.55, "CCSD(T)": 6.8}, {"member": "Ta(NtBu)(OH)2", "ωB97M-V": 7.43, "PBE0-D3(BJ)": 7.44, "r²SCAN-D4": 7.47, "B2GP-PLYP-D3(BJ)": 7.33}, {"member": "Ta(NtBu)(OH)3", "ωB97M-V": 8.95, "PBE0-D3(BJ)": 8.8, "r²SCAN-D4": 8.7, "B2GP-PLYP-D3(BJ)": 9.14}], "agreement": {"margin": 0.05, "all methods": {"on_each_member's_sign": {"agree": 4, "disagree": 0}, "on_each_pair's_order": {"agree": 5, "disagree": 0, "too_close_to_tell": 1}}, "PBE0-D3(BJ) against ωB97M-V": {"on_each_member's_sign": {"agree": 4, "disagree": 0}, "on_each_pair's_order": {"agree": 6, "disagree": 0}, "mean_difference": -0.127, "mean_absolute_difference_as_percent_of_the_mean_size": 1.8, "mean_absolute_difference_in_changes_between_members_as_percent_of_their_mean_size": 9.7}, "r²SCAN-D4 against ωB97M-V": {"on_each_member's_sign": {"agree": 4, "disagree": 0}, "on_each_pair's_order": {"agree": 5, "disagree": 0, "too_close_to_tell": 1}, "mean_difference": -0.193, "mean_absolute_difference_as_percent_of_the_mean_size": 2.8, "mean_absolute_difference_in_changes_between_members_as_percent_of_their_mean_size": 14.6}, "B2GP-PLYP-D3(BJ) against ωB97M-V": {"on_each_member's_sign": {"agree": 4, "disagree": 0}, "on_each_pair's_order": {"agree": 6, "disagree": 0}, "mean_difference": -0.0875, "mean_absolute_difference_as_percent_of_the_mean_size": 2.4, "mean_absolute_difference_in_changes_between_members_as_percent_of_their_mean_size": 21.3}, "CCSD(T) against ωB97M-V": {"on_each_member's_sign": {"agree": 2, "disagree": 0}, "on_each_pair's_order": {"agree": 1, "disagree": 0}, "mean_difference": 0.0, "mean_absolute_difference_as_percent_of_the_mean_size": 0.4, "mean_absolute_difference_in_changes_between_members_as_percent_of_their_mean_size": 100.0}}}, {"quantity": "the adiabatic ionisation energy, in eV", "methods_and_checks": ["Single points in PySCF, in a triple-zeta basis with diffuse functions (quadruple zeta for CCSD(T)), on ωB97X-D3(BJ) structures, with a shared spin–orbit shift and, unless the value is vertical, zero-point energy. A member may never have been made. Each ion has the lowest form that any start reached. Other isomers weren't searched for, and may lie lower. The check that follows covers only the members that are marked as within it. On 23 measured adiabatic ionisation energies of transition metals' compounds (small oxides, carbonyls, Cp compounds and three monofluorides), ωB97M-V is off by a mean of 0.22 eV (2.9%), which passes the limit of 5% that was set beforehand, as do its trends."], "members": [{"member": "Ta(NtBu)", "note": "The methods disagree on the spin of Ta(NtBu)⁺: the triplet is lower in PBE0-D3(BJ) and r²SCAN-D4, by up to 0.06 eV. The relaxed Ta(NtBu)⁺ is taken as the singlet in every method. In ωB97M-V, Ta(NtBu)⁺ is a mixture of spins (⟨S²⟩ is 0.63, against 0.00 for a pure singlet), and no energy is corrected for that.", "ωB97M-V": 6.89, "PBE0-D3(BJ)": 6.74, "r²SCAN-D4": 6.64, "B2GP-PLYP-D3(BJ)": 6.77, "CCSD(T)": 6.97}, {"member": "Ta(NtBu)(OH)", "note": "In ωB97M-V, Ta(NtBu)(OH) is a mixture of spins (⟨S²⟩ is 0.19, against 0.00 for a pure singlet), and no energy is corrected for that.", "ωB97M-V": 6.71, "PBE0-D3(BJ)": 6.49, "r²SCAN-D4": 6.44, "B2GP-PLYP-D3(BJ)": 6.44, "CCSD(T)": 6.72}, {"member": "Ta(NtBu)(OH)2", "ωB97M-V": 6.94, "PBE0-D3(BJ)": 6.84, "r²SCAN-D4": 6.84, "B2GP-PLYP-D3(BJ)": 6.78}, {"member": "Ta(NtBu)(OH)3", "ωB97M-V": 8.05, "PBE0-D3(BJ)": 7.94, "r²SCAN-D4": 7.85, "B2GP-PLYP-D3(BJ)": 8.22}], "agreement": {"margin": 0.05, "all methods": {"on_each_member's_sign": {"agree": 4, "disagree": 0}, "on_each_pair's_order": {"agree": 5, "disagree": 0, "too_close_to_tell": 1}}, "PBE0-D3(BJ) against ωB97M-V": {"on_each_member's_sign": {"agree": 4, "disagree": 0}, "on_each_pair's_order": {"agree": 5, "disagree": 0, "too_close_to_tell": 1}, "mean_difference": -0.145, "mean_absolute_difference_as_percent_of_the_mean_size": 2.0, "mean_absolute_difference_in_changes_between_members_as_percent_of_their_mean_size": 9.8}, "r²SCAN-D4 against ωB97M-V": {"on_each_member's_sign": {"agree": 4, "disagree": 0}, "on_each_pair's_order": {"agree": 5, "disagree": 0, "too_close_to_tell": 1}, "mean_difference": -0.205, "mean_absolute_difference_as_percent_of_the_mean_size": 2.9, "mean_absolute_difference_in_changes_between_members_as_percent_of_their_mean_size": 13.8}, "B2GP-PLYP-D3(BJ) against ωB97M-V": {"on_each_member's_sign": {"agree": 4, "disagree": 0}, "on_each_pair's_order": {"agree": 5, "disagree": 0, "too_close_to_tell": 1}, "mean_difference": -0.095, "mean_absolute_difference_as_percent_of_the_mean_size": 2.5, "mean_absolute_difference_in_changes_between_members_as_percent_of_their_mean_size": 33.4}, "CCSD(T) against ωB97M-V": {"on_each_member's_sign": {"agree": 2, "disagree": 0}, "on_each_pair's_order": {"agree": 1, "disagree": 0}, "mean_difference": 0.045, "mean_absolute_difference_as_percent_of_the_mean_size": 0.7, "mean_absolute_difference_in_changes_between_members_as_percent_of_their_mean_size": 38.9}}}, {"quantity": "the adiabatic electron affinity, in eV", "methods_and_checks": ["Single points in PySCF, in a triple-zeta basis with diffuse functions (quadruple zeta for CCSD(T)), on ωB97X-D3(BJ) structures, with a shared spin–orbit shift and, unless the value is vertical, zero-point energy. A member may never have been made. Each ion has the lowest form that any start reached. Other isomers weren't searched for, and may lie lower. The check that follows covers only the members that are marked as within it. On 36 measured adiabatic electron affinities of transition metals' compounds (mostly oxides and carbonyls, with only two halides), ωB97M-V is off by a mean of 0.20 eV (9.8%), which passes the limit of 12% that was set beforehand, as do its trends."], "members": [{"member": "Ta(NtBu)", "note": "In the reference determinant of CCSD(T), Ta(NtBu)⁻ is a mixture of spins (⟨S²⟩ is 2.20, against 2.00 for a pure triplet), which makes CCSD(T) and B2GP-PLYP-D3(BJ) less sure.", "ωB97M-V": 0.41, "PBE0-D3(BJ)": 0.55, "r²SCAN-D4": 0.63, "B2GP-PLYP-D3(BJ)": 0.22, "CCSD(T)": 0.5}, {"member": "Ta(NtBu)(OH)", "note": "In ωB97M-V, Ta(NtBu)(OH) is a mixture of spins (⟨S²⟩ is 0.19, against 0.00 for a pure singlet), and no energy is corrected for that.", "ωB97M-V": 0.96, "PBE0-D3(BJ)": 0.82, "r²SCAN-D4": 0.83, "B2GP-PLYP-D3(BJ)": 0.92, "CCSD(T)": 0.92}, {"member": "Ta(NtBu)(OH)2", "ωB97M-V": 0.89, "PBE0-D3(BJ)": 0.78, "r²SCAN-D4": 0.73, "B2GP-PLYP-D3(BJ)": 0.89}, {"member": "Ta(NtBu)(OH)3", "note": "In ωB97M-V the anion lies above the neutral and a free electron, so it's at best metastable.", "ωB97M-V": -0.32, "PBE0-D3(BJ)": -0.35, "r²SCAN-D4": -0.31, "B2GP-PLYP-D3(BJ)": -0.44}], "agreement": {"margin": 0.05, "all methods": {"on_each_member's_sign": {"agree": 4, "disagree": 0}, "on_each_pair's_order": {"agree": 5, "disagree": 0, "too_close_to_tell": 1}}, "PBE0-D3(BJ) against ωB97M-V": {"on_each_member's_sign": {"agree": 4, "disagree": 0}, "on_each_pair's_order": {"agree": 5, "disagree": 0, "too_close_to_tell": 1}, "mean_difference": -0.035, "mean_absolute_difference_as_percent_of_the_mean_size": 16.3, "mean_absolute_difference_in_changes_between_members_as_percent_of_their_mean_size": 21.3}, "r²SCAN-D4 against ωB97M-V": {"on_each_member's_sign": {"agree": 4, "disagree": 0}, "on_each_pair's_order": {"agree": 6, "disagree": 0}, "mean_difference": -0.015, "mean_absolute_difference_as_percent_of_the_mean_size": 20.2, "mean_absolute_difference_in_changes_between_members_as_percent_of_their_mean_size": 29.6}, "B2GP-PLYP-D3(BJ) against ωB97M-V": {"on_each_member's_sign": {"agree": 4, "disagree": 0}, "on_each_pair's_order": {"agree": 5, "disagree": 0, "too_close_to_tell": 1}, "mean_difference": -0.0875, "mean_absolute_difference_as_percent_of_the_mean_size": 13.6, "mean_absolute_difference_in_changes_between_members_as_percent_of_their_mean_size": 15.0}, "CCSD(T) against ωB97M-V": {"on_each_member's_sign": {"agree": 2, "disagree": 0}, "on_each_pair's_order": {"agree": 1, "disagree": 0}, "mean_difference": 0.025, "mean_absolute_difference_as_percent_of_the_mean_size": 9.5, "mean_absolute_difference_in_changes_between_members_as_percent_of_their_mean_size": 23.6}}}, {"quantity": "the peak of the total cross section for ionisation by electrons, in Å²", "methods_and_checks": ["The binary-encounter-Bethe (BEB) model, on PySCF's Hartree–Fock orbitals with its threshold moved to DFT's ionisation energy, or on G₀W₀'s levels from ωB97X-D3(BJ). Both have core potentials beyond Ne. On 1 measured peak cross section of a transition metal's compound, BEB on Hartree–Fock's levels is off by 0.30 Å² (2.0%), but that is too few to judge."], "members": [{"member": "Ta(NtBu)", "BEB on Hartree–Fock's levels": 18.8, "BEB on G₀W₀'s levels": 21.1}, {"member": "Ta(NtBu)(OH)", "note": "In ωB97M-V, Ta(NtBu)(OH) is a mixture of spins (⟨S²⟩ is 0.19, against 0.00 for a pure singlet), and no energy is corrected for that.", "BEB on Hartree–Fock's levels": 19.7, "BEB on G₀W₀'s levels": 22.2}, {"member": "Ta(NtBu)(OH)2", "BEB on Hartree–Fock's levels": 20.6, "BEB on G₀W₀'s levels": 23.7}, {"member": "Ta(NtBu)(OH)3", "BEB on Hartree–Fock's levels": 21.6, "BEB on G₀W₀'s levels": 24.8}], "agreement": {"BEB on G₀W₀'s levels against BEB on Hartree–Fock's levels": {"on_each_member's_sign": {"agree": 4, "disagree": 0}, "on_each_pair's_order": {"agree": 6, "disagree": 0}, "mean_difference": 2.77, "mean_absolute_difference_as_percent_of_the_mean_size": 13.8, "mean_absolute_difference_in_changes_between_members_as_percent_of_their_mean_size": 35.5}}}, {"quantity": "the mean static electronic polarisability, in Å³", "methods_and_checks": ["ωB97M-V without its VV10 term, in PySCF, with all electrons in x2c-TZVPPall and diffuse functions. The polarisability is the electronic part alone, from the dipole in small static fields. The check that follows covers only the members that are marked as within it. On 16 measured polarisabilities (of hydrides, halides, three metallocenes and OsO4), ωB97M-V is off by a mean of 0.31 Å³ (3.6%), which passes the limit of 6% that was set beforehand, as do its trends."], "members": [{"member": "Ta(NtBu)", "ωB97M-V": 20.7}, {"member": "Ta(NtBu)(OH)", "note": "In ωB97M-V, Ta(NtBu)(OH) is a mixture of spins (⟨S²⟩ is 0.19, against 0.00 for a pure singlet), and no energy is corrected for that.", "ωB97M-V": 19.6}, {"member": "Ta(NtBu)(OH)2", "ωB97M-V": 16.9}, {"member": "Ta(NtBu)(OH)3", "ωB97M-V": 16.7}]}]}